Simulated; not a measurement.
{"formula": "BaTiNiAs2", "space_group": "I-4m2", "property": "elastic stiffness", "method": {"name": "r²SCAN, from the stresses under strains of about 2% with the atoms relaxed, at 0 K", "program": "dft", "known_error": "In our tests of r²SCAN on semiconductors and insulators without moments, the bulk modulus was typically 6% from the measured one (167 crystals), and the shear modulus 4%, mostly too high (57). The strained cells have tetrahedra with Blöchl's correction."}, "notes": ["The constants are the independent ones, in Voigt's notation, with x along a and y in the plane of a and b.", "The first three moduli are a polycrystal's, as Hill's means of Reuss's and Voigt's bounds, and they give the sound speeds and the Debye temperature. The hydrostatic bulk modulus is a single crystal's, in the limit of zero pressure. The minimum conductivity is Cahill's estimate of what vibrations alone would carry in the same solid fully disordered, at high temperature, and isn't the crystal's.", "An elastically stable crystal can still have unstable vibrations."], "caution": "The crystal's structure or ground state is in some doubt; see the notes after the results.", "values": {"bulk_modulus_GPa": 68.9, "shear_modulus_GPa": 34.2, "young_modulus_GPa": 87.9, "poisson_ratio": 0.29, "elastically_stable": true, "elastic_constants_GPa": {"C11": 126, "C12": 42.7, "C13": 47.2, "C33": 97.3, "C44": 31.7, "C66": 38.4}, "density_g_per_cm3": 6.01, "hydrostatic_bulk_modulus_GPa": 68.5, "bulk_modulus_bounds_GPa": [68.5, 69.2], "shear_modulus_bounds_GPa": [33.8, 34.5], "universal_anisotropy_index": 0.1, "bulk_over_shear_modulus": 2.02, "young_moduli_along_x_y_z_GPa": [99.1, 99.1, 70.9], "linear_compressibilities_along_x_y_z_per_TPa": [4.2, 4.2, 6.21], "longitudinal_sound_speed_km_per_s": 4.36, "transverse_sound_speed_km_per_s": 2.38, "mean_sound_speed_km_per_s": 2.66, "debye_temperature_K": 284, "minimum_lattice_thermal_conductivity_W_per_m_K": 0.65}, "structure": {"cell": {"a": 4.02, "c": 13.472}, "sites": [["Ba", "2a", 0, 0, 0], ["Ti", "2c", 0, 0.5, 0.25], ["Ni", "2d", 0, 0.5, 0.75], ["As", "4e", 0, 0, 0.3561]], "relaxed_in": "r²SCAN", "starting_structure": "a calculated one from the Alexandria database"}, "ground_state": {"method": "r²SCAN", "program": "dft", "energy_above_hull_meV_per_atom": 0, "magnetic_order": "none"}, "notes_on_the_results": {"notes": ["The remaining notes are on the crystal's structure and ground state.", "In r²SCAN, a gap as narrow as this crystal's is often half the real one, or less."]}, "run_times": {"this_property": ["r²SCAN relaxation in a fixed cell for the elastic constants, 4 runs (5 atoms, 17×17×17 k-mesh): from 36 s (3 steps) to 66 s (5 steps) on 16 vCPUs (AMD EPYC), summing to 3.5 min."]}}